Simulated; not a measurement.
{"step": "CHCHCHCO* + O* → CCHCHCO* + OH*", "face": "Ru(0001)", "about": "Part of a network of reactions for the thermal atomic layer deposition of Ru on itself. The slab was cut from the crystal at rev-vdW-DF2's lattice (a = 2.711, c = 4.276 Å), and is 6.4 Å thick, with its lowest 50% of atoms held. In rev-vdW-DF2's tests of this slab with Cl, CO and an adatom, a finer k-mesh than the energies' moved an energy of adsorption by up to 0.01 eV (0.5%), a wider cell (where the site was the same) by 0.01 eV (0.6%), and more held layers by 0.07 eV (3.3%), where the percentages are of those energies' mean size.", "method": "Plane-wave PAW DFT in our DFT code. rev-vdW-DF2 made the structures and vibrations, from starts that learned potentials proposed, and r²SCAN+rVV10, optB88-vdW and RPBE are single points on those structures. optB88-vdW is close kin to rev-vdW-DF2, so their agreement shows little, and RPBE has no dispersion, so it binds large fragments too weakly. A star marks what is adsorbed. Each fragment is alone in its cell on a clean face, where a film that grows is crowded and rough. Energies are electronic, with no zero-point energy unless they say so. The slab is Ru64, with its lowest 32 atoms held, in a cell of 1.02 nm² by 22.5 Å, with a dipole correction. Its k-mesh is 2×2 shifted for structures and 3×3 shifted for energies, which are extrapolated from a Gaussian smearing of 0.2 eV. Each energy had a search for lower electronic states. rev-vdW-DF2's also tested for a magnet, and the other methods have spin only where it found one. Wavenumbers are with the slab held still, so by the reduced mass the stretch of a bond to one of its atoms is too low, by up to about half where that atom is much the lighter. Reactants and products are each at their lowest found, and apart, from runs that aren't among those timed here. Atoms count as bonded within 1.22 times the sum of their covalent radii plus 0.1 Å, and hollows of different stacking aren't told apart.", "search": "The learned potential PET-MAD began 18 scans and 40 guesses with the bonds half made, and refined the lowest, which it also tried at 24 other places. Another learned potential climbed from 32 copies of the lowest tops. DFT tried 2 of the lowest paths, and a lower one may exist. Moves between sites and conformers are taken to be faster than the step. One calculator jumped between all these structures, which is the likely cause of any warning on its trajectory's energy.", "known_errors": ["Against 15 barriers of small molecules on Ru, Rh, Ir and NiAl, derived from measurements (three are those of functionals that match molecular beams, one of them RPBE), the mean absolute error was 0.41 eV (46% of the mean size) in rev-vdW-DF2, 0.50 (55%) in r²SCAN+rVV10, 0.35 (39%) in optB88-vdW and 0.16 (18%) in RPBE. On average rev-vdW-DF2 put the 7 from the gas 0.56 eV (77%) too low, the 5 splittings on the surface 0.29 eV (31%) too low and the 3 recombinations 0.28 eV (22%) too high. In rev-vdW-DF2, 29 differences between them of over 0.2 eV (0.87 on average) were 58% off, and 86% had the right sign. So rev-vdW-DF2 missed our pass mark (0.2 eV and 25%, with differences under 50% off and 85% right in sign). RPBE met it. Trends between faces are barely tested. No measured case had a halogen, a precursor or a large ligand, or was on Mo or a silicide.", "A random 162 steps were searched again on PET-MAD alone, about three times as hard and from another seed. In rev-vdW-DF2 its top was over 0.1 eV lower (about 14% of a typical barrier) in 24, and that much higher in 11. Only 10 of the lower ones were converged saddles that lead to the products, and those were at most 0.5 eV lower.", "As a test of the program alone, VASP made r²SCAN+rVV10 single points on the same structures for 1099 steps of smaller fragments without spin. Its barriers differed from our DFT code's by a mean 0.004 eV (0.6% of their mean size), and by at most 0.03."], "outcome": "The top is a saddle that was converged on DFT's forces, with a negative curvature along its mode. DFT relaxations from its two sides gave the structures before and after it. Those could stop at 0.05 eV/Å, so either may be a shelf and no true minimum.", "top_above_the_reactants_eV": {"rev-vdW-DF2": 1.48, "r²SCAN+rVV10": 1.6, "optB88-vdW": 1.52, "RPBE": 1.47, "range": "0.13 eV, 9% of their mean size (0.12 eV without RPBE)"}, "reaction_energy_eV": {"rev-vdW-DF2": 0.37, "r²SCAN+rVV10": 0.4, "optB88-vdW": 0.36, "RPBE": 0.33, "range": "0.07 eV, 19% of their mean size (0.04 eV without RPBE)", "signs": "agree"}, "rates": {"about": "By transition-state theory, at kT/h over the highest in free energy of the top and the two sides, with no tunnelling, diffusion or count of equivalent paths. Where two fragments meet, a constant is per site, and is to be multiplied by both coverages. The adsorbate's atoms vibrate harmonically on a rigid slab, with imaginary modes and those under 50 cm⁻¹ raised to that, which understates the entropy of what is loosely bound.", "°C": [200, 300, 400], "forward": {"rev-vdW-DF2_zero_point_change_to_the_top_eV": -0.13, "rev-vdW-DF2_prefactor_over_the_top_at_300_°C_per_s": "1.3e+13", "log10_rate_constant_per_s": {"rev-vdW-DF2": [-1.4, 1.2, 3.1], "r²SCAN+rVV10": [-2.6, 0.2, 2.2], "optB88-vdW": [-1.8, 0.9, 2.7], "RPBE": [-1.3, 1.3, 3.1], "range": [1.3, 1.1, 0.9], "range_without_RPBE": [1.2, 1.0, 0.9]}}, "backward": {"rev-vdW-DF2_zero_point_change_to_the_top_eV": -0.14, "rev-vdW-DF2_prefactor_over_the_top_at_300_°C_per_s": "4.1e+12", "log10_rate_constant_per_s": {"rev-vdW-DF2": [2.2, 4.0, 5.3], "r²SCAN+rVV10": [1.2, 3.2, 4.6], "optB88-vdW": [1.7, 3.6, 4.9], "RPBE": [1.8, 3.7, 5.1], "range": [1.0, 0.8, 0.7], "range_without_RPBE": [1.0, 0.8, 0.7]}}}, "in_rev-vdW-DF2": {"apart": {"CHCHCHCO*": "C to 3 Ru (×2); H to 1 Ru; C to 1 Ru (×2); O to 1 Ru", "O*": "O to 3 Ru", "CCHCHCO*": "C to 3 Ru (×2); C to 1 Ru (×2); O to 1 Ru", "OH*": "O to 3 Ru"}, "along_the_path": {"before": {"eV_against_the_top_on_the_structures_mesh": -1.15, "parting_C1–H2_Å": 1.12, "forming_H2–O9_Å": 2.43, "bonded": "C to 3 Ru (×2); C to 1 Ru (×2); O to 1 Ru; O to 3 Ru"}, "top": {"eV_against_the_top_on_the_structures_mesh": 0.0, "parting_C1–H2_Å": 1.48, "forming_H2–O9_Å": 1.3, "bonded": "C to 3 Ru (×2); H to 1 Ru; C to 1 Ru (×2); O to 1 Ru; O to 3 Ru"}, "after": {"eV_against_the_top_on_the_structures_mesh": -1.04, "parting_C1–H2_Å": 4.29, "forming_H2–O9_Å": 0.97, "bonded": "C to 3 Ru (×2); C to 1 Ru (×2); O to 1 Ru; O to 3 Ru"}}, "at_the_top": {"bonds_to_the_slab_Å": {"C1–Ru(s)": [2.04, 2.08, 2.13], "H2–Ru(s)": [1.93], "C3–Ru(s)": [2.25], "C5–Ru(s)": [2.33], "C7–Ru(s)": [2.1, 2.3, 2.38], "O8–Ru(s)": [2.09], "O9–Ru(s)": [2.05, 2.14, 2.16]}, "own_bonds_Å": {"C1–C3": 1.44, "C3–H4": 1.09, "C3–C5": 1.46, "C5–H6": 1.09, "C5–C7": 1.44, "C7–O8": 1.29}, "bader_charge_e": -1.67, "bader_charges_e": {"C1": -0.56, "H2": 0.4, "C3": -0.07, "H4": 0.07, "C5": -0.1, "H6": 0.07, "C7": 0.47, "O8": -1.03, "O9": -0.92}, "work_function_eV": {"clean": 5.3, "with_it": 5.02}, "d_band_centre_of_the_bonded_atoms_when_clean_eV": -1.46, "largest_move_of_a_slab_atom_Å": 0.14, "wavenumbers_cm-1": "1622i 134 202 229 285 292 348 357 379 433 442 485 515 553 691 764 788 833 971 1039 1121 1229 1282 1357 1391 3050 3066", "structure_Å": "C1 0.00 0.00 1.39; H2 -1.42 -0.07 1.80; C3 1.20 -0.16 2.16; H4 1.37 -0.97 2.87; C5 1.98 1.08 2.25; H6 2.73 1.23 3.03; C7 1.28 2.21 1.68; O8 1.40 3.44 2.05; O9 -2.66 0.07 1.44; Ru(s) -1.31 -0.90 0.06; Ru(s) 0.02 1.60 0.12; Ru(s) 1.40 -0.86 0.03; Ru(s) 2.76 1.47 0.08; Ru(s) 1.39 3.90 0.01; Ru(s) -2.70 1.58 0.06; Ru(s) -4.05 -0.83 0.07"}}, "run_times": ["a search for a fragment's poses with the learned potential PET-MAD (72 atoms): 388 s on 16 vCPUs (AMD EPYC).", "a search for a step's saddles with the learned potential PET-MAD (73 atoms): 1,438 s on 16 vCPUs (AMD EPYC).", "rev-vdW-DF2 search for a saddle and its ends in our DFT code, with the learned potential PET-MAD choosing the steps (73 atoms): 735 s on 16 vCPUs (AMD EPYC).", "rev-vdW-DF2 relaxation of a slab in our DFT code (64 atoms): 29 s on 16 vCPUs (AMD EPYC).", "rev-vdW-DF2 single point on a slab in our DFT code, with a search for lower electronic states, 3 runs (64 to 73 atoms): 16 to 500 s each on 16 vCPUs (AMD EPYC).", "r²SCAN+rVV10 single point on a slab in our DFT code, with a search for lower electronic states, 2 runs (64 to 73 atoms): 130 to 213 s each on 16 vCPUs (AMD EPYC).", "optB88-vdW single point on a slab in our DFT code, with a search for lower electronic states, 2 runs (64 to 73 atoms): 32 to 85 s each on 16 vCPUs (AMD EPYC).", "RPBE single point on a slab in our DFT code, with a search for lower electronic states, 2 runs (64 to 73 atoms): 24 to 58 s each on 16 vCPUs (AMD EPYC).", "searches for saddles and their ends with a learned potential, and not DFT (73 atoms): 19 s on one shared H100.", "rev-vdW-DF2 force constants of an adsorbate by finite differences in our DFT code, 2 runs (73 atoms): 460 to 550 s each on 16 vCPUs (AMD EPYC)."]}